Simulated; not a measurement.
{"formula": "Cr2GaC", "space_group": "P6_3/mmc", "property": "the elastic constants, and the bulk, shear and Young's moduli", "method": {"name": "small strains, starting from the crystal as relaxed in RPBE", "program": "our DFT code", "run_in": "RPBE", "as_run": ["Our DFT code strained the relaxed crystal, in RPBE."], "in_general": "The cell is strained slightly along each independent direction, its atoms are relaxed, and the elastic constants are read from the stresses, in the ground state's own method and magnetic order. The moduli are Hill's means for a dense polycrystal at 0 K. They say how a perfect crystal gives at first, and nothing of when it yields or breaks. Our DFT code, VASP or ABINIT gives the forces and stresses, and our own scripts fit the constants to them. Outside our DFT code they also relax the atoms, and they correct VASP's stress for its cutoff."}, "notes": ["Our DFT code strained the relaxed crystal, in RPBE."], "structure": {"cell": {"a": 2.902, "c": 12.653}, "sites": [["Cr", "4f", "1/3", "2/3", 0.5841], ["Ga", "2c", "1/3", "2/3", 0.25], ["C", "2a", 0, 0, 0]], "relaxed_in": "RPBE", "starting_structure": "a calculated one from the Materials Project"}, "values": {"bulk_modulus_in_GPa": 149, "shear_modulus_in_GPa": 106, "Young's_modulus_in_GPa": 258}, "notes_on_the_results": {"notes": ["Elastic constants in GPa (atoms relaxed under strains of about 2%, x along a and y in the plane of a and b, averaged over magnetic domains): C₁₁ = 284, C₁₂ = 66.3, C₁₃ = 89.1, C₃₃ = 288, C₄₄ = 110.", "A polycrystal, by Hill's mean: bulk modulus 149 GPa, shear modulus 106 GPa, Young's modulus 258 GPa, Poisson's ratio 0.21."]}, "run_times": {"this_calculation": ["Our DFT code, RPBE relaxation in a fixed cell for the elastic constants, 7 runs (16 atoms, 1,430 k-points, spin-polarised): from 73 s (3 steps) to 2.7 min (4 steps) on 16 vCPUs (AMD EPYC), summing to 16 min."]}}